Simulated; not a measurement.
{"formula": "Mg6Zn6In", "space_group": "Immm", "property": "optical response and colour of a metal", "method": {"name": "r²SCAN", "program": "dft", "known_error": "In our tests on 21 metals, its reflectance near 633 nm missed the measured one by 4 percentage points in the median, but by 19 to 28 in copper, TiN and AuAl₂, and in an earlier test by 38 in VN."}, "notes": ["The spectrum is that of independent particles, without local fields or spin–orbit coupling. The free electrons' damping isn't calculated, but taken as 0.1 eV. The transitions between bands are smeared by 0.1 eV, and their lifetimes, which would smooth peaks and dips, are left out.", "A reflectance is a flat surface's at normal incidence, and the colour is that of its mirror reflection in daylight. They and ε are means over polarisations. The film is free-standing and has that mean ε, and the sunlight is AM1.5G. The sphere is far smaller than the wavelength, and a value for a range is a mean over photon energy.", "The lowest plasmon is taken as the first energy at which ε₁ rises through zero with an ε₂ under 2, or under 5 if that zero is sharp. The strongest peak of energy loss can lie far higher. Over 8 eV ε₁ often grazes zero, so the plasmon can be many eV wide, and another zero could have counted. Its energy hasn't been tested against measurement."], "structure": {"cell": {"a": 5.268, "b": 9.194, "c": 9.955}, "sites": [["Mg", "4g", 0, 0.3389, 0], ["Mg", "4h", 0, 0.3267, 0.5], ["Mg", "4i", 0, 0, 0.3488], ["Zn", "4j", 0.5, 0, 0.2467], ["Zn", "8k", 0.25, 0.25, 0.25], ["In", "2a", 0, 0, 0]], "relaxed_in": "r²SCAN", "starting_structure": "a calculated one from the Alexandria database"}, "values": {"unscreened_plasma_energy_of_free_electrons_eV": 7.04, "least_unscreened_plasma_energy_over_polarisations_eV": 6.62, "polarisation_of_plasmon_and_onset": "none, as they are those of the mean ε", "lowest_plasmon_eV": 11.77, "interband_onset_eV": null, "reflectance_percent": {"450 nm": 87, "550 nm": 86, "633 nm": 87, "650 nm": 87}, "permittivity_at_633_nm": {"ε1": -34, "ε2": 16}, "interband_ε2": {"0.5 eV": 166, "0.75 eV": 103, "1 eV": 68, "1.25 eV": 47, "1.5 eV": 32, "2 eV": 15, "3 eV": 4.9, "5 eV": 1.1}, "plasmonic_quality_−ε1/ε2_at_633_nm": 2.1, "colour_CIELAB": {"L*": 95, "a*": 0, "b*": 0, "C*": 0}, "sunlight_absorbed_by_an_opaque_piece_percent": 13, "daylight_through_a_10_nm_film_percent": 17, "width_of_hyperbolic_range_eV": 0.0, "absorption_of_a_small_sphere_in_water_um2_per_um3": {"400 to 700 nm": 5.3, "700 to 1350 nm": 1.3}, "mean_interband_ε2_from_800_to_2500_nm": 76}, "ground_state": {"method": "r²SCAN", "program": "dft", "energy_above_hull_meV_per_atom": 99, "magnetic_order": "none"}, "notes_on_the_results": {"notes": ["The free electrons' plasma energy is 7.04 eV (7.1 along a, 7.3 along b and 6.6 along c). With the transitions between bands, the lowest plasmon lies at 11.77 eV, where the mean ε₁ rises through zero and ε₂, with the free electrons' part, is 0.32.", "The mean ε₂ of the transitions between bands is already over 1 at 0.3 eV, the lowest energy that is looked at, so no onset is given. A clear window, in which it stays under 1 just above the plasmon, is looked for only where the plasmon lies under 5 eV.", "The absorption of a small sphere of it in water has no strong, clear peak between 0.5 and 5 eV, but rises to 154 μm² per μm³ by 5 eV. The sphere's plasmon needs ε₁ near −3.5 and a small ε₂."]}, "run_times": {"this_property": ["r²SCAN single point with independent-particle optics (13 atoms, 256 k-points, 128-point k-mesh for the optics, 146 bands, k·p interpolation between the k-points): 4.9 min on 4 vCPUs (Intel Xeon)."]}}